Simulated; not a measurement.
{"formula": "CuP4S3Br", "space_group": "Cmce", "property": "Bader charges", "method": {"name": "r²SCAN+rVV10, with Bader's analysis of the density", "program": "our DFT code", "known_error": "In our tests on over 100 crystals, our DFT code's and VASP's mean charges of an element differed by 0.01 e in the median, and by about 0.3 e at most, in perchlorates, where our DFT code's match a calculation with all the electrons."}, "notes": ["Sites are numbered by element in the order of the structure's list, and are given only where an element's atoms differ by 0.05 e or more.", "A Bader charge is not an oxidation state: in a salt it's usually smaller, and in an alloy it also counts how the atoms share the space.", "Our own script averages the atoms' charges, and gives any maximum of the density on a bond between two like atoms of a non-metal or metalloid to those atoms.", "The remaining notes are on the crystal's structure and ground state.", "r²SCAN binds monovalent Cu in halides too weakly against divalent Cu and the metal, by 0.3 to 0.5 eV for each Cu atom in our tests against measurement. So it makes the real CuCl, CuBr and CuI unstable, and halides with less Cu too stable.", "r²SCAN+rVV10 puts Cu's and Ag's filled d levels too high, so such a compound's gap is typically 0.6 to 1.1 eV too narrow, and can close."], "values": {"mean_charges_e": {"Cu": 0.47, "P": 0.48, "S": -0.62, "Br": -0.54}, "charges_of_unlike_sites_e": {"P1": 0.38, "P2": 0.93, "P3": 0.31}, "mean_basin_volumes_Å3": {"Cu": 14.2, "P": 19.3, "S": 28.0, "Br": 33.5}}, "structure": {"cell": {"a": 7.532, "b": 21.944, "c": 10.105}, "sites": [["Cu", "8d", 0.1894, 0, 0], ["P", "8f", 0, 0.1202, 0.28], ["P", "8f", 0, 0.2172, 0.5328], ["P", "16g", 0.1476, 0.082, 0.4573], ["S", "8f", 0, 0.2138, 0.3234], ["S", "16g", 0.2149, 0.1577, 0.5717], ["Br", "8f", 0, 0.0298, 0.8131]], "relaxed_in": "r²SCAN+rVV10", "starting_structure": "a calculated one from the Materials Project"}, "ground_state": {"method": "r²SCAN+rVV10", "program": "our DFT code", "energy_above_hull_meV_per_atom": 2, "magnetic_order": "none"}, "run_times": {"this_property": ["Our DFT code, r²SCAN+rVV10 single point with Bader charges (36 atoms, 48 k-points): 37 s on 16 vCPUs (AMD EPYC)."]}}